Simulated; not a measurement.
{"material": "amorphous P₁₁Se₈₉", "nominal_atomic_percent": {"P": 11.0, "Se": 89.0}, "how_its_cells_were_made": "A learned potential (a NEP) cooled 6 melts of about 100 atoms (starting temperature 1200 K) at 0.7 K/ps, under 0.3 GPa, and another, PET-MAD, annealed them. VASP, in r²SCAN+rVV10 without spin, then relaxed each glass's atoms and volume at 0 K. The melts were cooled under a load, which was chosen to bring six trial glasses near their measured densities. So fast a quench leaves more disorder than a real glass has, and the composition may really crystallise or unmix.", "cell": "Number 3 of 6. One cell's values scatter about the glass's.", "atoms_in_the_cell": {"P": 12, "Se": 91}, "structure": {"method": "A learned potential's quench, last relaxed in r²SCAN+rVV10 by our DFT code.", "cubic_cell_side_angstrom": 14.628, "positions_angstrom": {"P": [[0.74, 2.32, 0.9], [11.89, 10.89, 11.91], [1.73, 12.98, 7.36], [7.67, 13.34, 3.99], [3.98, 12.85, 4.41], [6.32, 11.34, 13.93], [11.8, 8.72, 14.63], [5.97, 14.32, 12.33], [9.93, 14.13, 1.47], [1.55, 6.01, 4.13], [3.94, 8.95, 14.21], [10.49, 9.24, 4.32]], "Se": [[10.34, 7.0, 0.58], [0.71, 3.53, 8.29], [4.38, 2.24, 14.34], [5.35, 13.2, 10.43], [1.48, 3.27, 12.41], [9.13, 3.86, 3.77], [14.14, 10.97, 12.18], [11.19, 2.71, 12.0], [1.24, 3.79, 4.6], [0.74, 1.12, 8.28], [6.61, 0.65, 4.26], [11.2, 6.53, 8.64], [5.05, 7.16, 0.46], [7.85, 8.4, 7.16], [6.8, 4.3, 1.42], [1.69, 6.07, 1.82], [9.64, 6.05, 13.18], [3.42, 14.44, 10.16], [10.11, 1.51, 0.9], [6.49, 1.71, 9.39], [12.79, 3.45, 10.4], [12.15, 14.56, 10.02], [12.47, 9.57, 3.2], [14.16, 8.26, 9.94], [3.69, 7.15, 10.73], [1.11, 0.36, 14.34], [13.9, 9.74, 5.04], [14.23, 3.99, 6.3], [13.75, 1.92, 2.45], [7.59, 9.93, 8.9], [6.11, 11.43, 7.88], [11.18, 13.35, 3.26], [5.7, 1.89, 12.32], [11.87, 6.18, 5.05], [0.49, 13.15, 5.44], [0.84, 8.24, 1.31], [9.71, 3.21, 5.91], [11.71, 0.54, 4.58], [3.28, 9.33, 5.47], [2.58, 2.95, 1.85], [6.82, 0.62, 7.28], [5.98, 11.8, 4.23], [8.19, 14.02, 12.6], [13.87, 7.76, 14.24], [7.83, 11.73, 12.15], [7.34, 7.65, 0.62], [9.76, 0.86, 5.96], [4.16, 8.75, 7.7], [12.74, 13.74, 14.26], [3.81, 13.55, 6.62], [12.3, 3.79, 2.12], [10.49, 10.1, 6.25], [6.65, 5.26, 11.88], [4.38, 0.15, 3.32], [9.12, 10.27, 2.77], [3.73, 5.76, 4.7], [0.19, 6.21, 11.01], [1.93, 7.09, 12.29], [1.75, 12.89, 10.97], [1.48, 10.76, 7.89], [10.62, 12.67, 14.5], [1.62, 14.45, 2.48], [6.82, 4.58, 3.72], [14.53, 3.86, 14.08], [11.89, 10.73, 9.65], [13.18, 0.48, 7.91], [5.79, 7.16, 7.49], [11.24, 4.31, 13.65], [5.28, 9.86, 12.56], [2.56, 10.94, 10.03], [6.17, 2.02, 1.19], [13.09, 5.81, 3.09], [9.82, 7.03, 4.22], [4.48, 7.93, 4.1], [7.82, 13.3, 1.65], [13.91, 11.71, 14.43], [2.0, 11.45, 0.43], [4.58, 4.99, 10.77], [10.77, 12.83, 9.35], [11.57, 4.21, 8.54], [8.17, 4.93, 10.12], [13.24, 11.79, 5.97], [8.52, 2.61, 10.15], [4.13, 10.51, 1.22], [4.96, 13.29, 14.03], [0.51, 1.16, 12.06], [11.27, 8.72, 12.4], [1.11, 12.16, 2.48], [7.82, 13.15, 7.56], [13.25, 7.47, 7.96], [7.37, 8.72, 2.8]]}}, "density": {"method": "The volume that VASP's r²SCAN+rVV10 gave after the learned potential's quench.", "known_error": "It was about 4% under the measured density in 32 chalcogenide glasses and films.", "g_per_cm3": 4.01}, "thermal_conductivity": {"method": "Calculated by the harmonic theory of Allen and Feldman, in r²SCAN+rVV10 without spin, by our plane-wave PAW DFT code. That relaxed the cell's atoms again at its volume, to 0.003 eV/Å, and found its force constants by perturbation theory, at 300 eV and Γ. They were interpolated to 4×4×4 wavevectors, with the long-ranged forces of the Born charges. A mode's diffusivity sums its couplings to the others by the heat flux, and we gave that sum's delta function a Gaussian's standard deviation of 0.37 meV, which is four spacings of the lower half of the modes. The modes have Bose–Einstein statistics, and the structure is frozen at every temperature. Anharmonicity, the long free paths of sound waves, any electrons' heat and a film's interfaces are left out.", "known_error": "It usually reads low, and it failed its check on changes. For about 35 chalcogenide glasses and films at room temperature, it gave a median of about 0.75 of the measured value, and 0.6 to 1.15 for eight in ten. Most bulk selenides read about 0.7, as did Ge₂Sb₂Te₅, the best-measured film, while one laboratory's films and two Te-rich glasses mostly read high. It followed the changes among bulk Ge–Ga–Se glasses, but among like tellurides it did worse than assuming none. Other temperatures are unchecked, and many such glasses soften or crystallise below 600 K.", "cautions": ["Some of these results are doubtful; see the notes after them."], "at_300_k_w_per_m_k": 0.134, "along_x_y_and_z_at_300_k_w_per_m_k": [0.14, 0.135, 0.127], "by_temperature_w_per_m_k": {"100 K": 0.124, "150 K": 0.13, "200 K": 0.132, "250 K": 0.133, "300 K": 0.134, "400 K": 0.135, "500 K": 0.135, "600 K": 0.135}, "notes_on_the_results": {"cautions": ["In this cell, some interpolated modes away from Γ are imaginary, and are left out."]}}, "dielectric_response": {"method": "Perturbation theory in r²SCAN+rVV10 by our DFT code, on one shifted k-point, with the ions' part from the harmonic modes at Γ. One soft mode can dominate that part in a cell.", "known_error": "These weren't checked against measurements, and defect levels in a quenched cell's gap can inflate them. In 99 chalcogenide cells the electronic constant was a median 6% above that of a method in VASP, and the static one 9%. In this cell, the program warned that the k-points may be too few for this response.", "electronic_dielectric_constant": 7.6, "static_dielectric_constant": 10.3, "mean_born_charges_e": {"P": 1.52, "Se": -0.2}}, "run_times": ["r²SCAN+rVV10 relaxation, perturbation theory with a field and Allen–Feldman sums in our DFT code (103 atoms): 1,265 s on 16 vCPUs (AMD EPYC)."]}